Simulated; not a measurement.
{"material": "amorphous SiO₂/largely crystalline HfO₂ with an oxide layer of Gd, at 3.6×10¹⁴ cations/cm²", "family": "thinner and thicker dipole layers between amorphous silica and largely crystalline hafnia", "design": {"dopant": "Gd", "codopant": null, "share": 50, "cations": 4}, "added_cations_1e14_per_cm2": {"Gd": 3.63}, "method": "Learned potentials made this structure. NEP89 quenched the two films, and PET-MAD relaxed them, and then, with every mass set to 25 u, melted the middle of the stack at 5000 K, held it at 3200 K for 4.5 ps, cooled it to 1400 K in 9 ps and then to 100 K, and relaxed it. r²SCAN in VASP at 420 eV (PAW, Γ point, dipole correction) then relaxed it for up to 12 steps, towards 0.12 eV/Å. Atoms tagged 0 stayed where the potentials put them, and those tagged 2 moved as one body. A threshold shift is the vacuum step of a blank, which is the same stack with a layer of HfO₂, less this stack's. The learned potential is poor for open 4f shells, so it melted Y in place of Gd, and only the DFT relaxation tells the two apart. There Gd is trivalent, with its 4f electrons held in the core, so their levels are left out of the gap. Our DFT code has no PAW file of Eu, Gd or Yb with 4f in the core, so VASP calculated these cells. The undoped ones are our DFT code's. The blank's layer has as many cations as this one. What HSE06 adds to the blank is taken from a blank with eight. No cell was tested for whether bonds still join the silica to the hafnia.", "check_against_measurements": "At this dose the method failed its check. With La, Al and Y, mean shifts from the blank were 0.165 V off, where predicting no shift gives 0.166, though the three came out in the measured order. From the stack with no layer, which wasn't the check's zero, they were 0.05 V off. The measured values were interpolated or scaled from other doses, and the other elements and quantities are unchecked at this one. Measured with Gd alone, in other stacks: about −0.35 V from a cap of unknown dose, though +0.11 V without the gate's silicon overlayer (Caraveo-Frescas et al., Applied Physics Letters, 2012).", "limits": "There is no silicon channel, gate metal or fixed charge, and the layer was put at the interface by hand. The potentials have no explicit long-range electrostatics. PET-MAD's energies favour large dipoles more than r²SCAN's do, so it probably exaggerates differences between layers. The slab's free faces can set its gap. The melt's height is fixed by an assumed volume for each oxide, which the added thickness mostly repeats.", "note": "This is one small glass. Its step scatters from glass to glass by 0.6 to 1.2 V, depending on the layer, so only the mean of many is a prediction. A state's shares are of its weight inside VASP's PAW spheres, and another division would give other shares.", "zero_of_the_shifts": "The blank only adds HfO₂ to HfO₂, which should shift nothing, yet its vacuum step lies 0.21 ± 0.05 V from that of the stack with no layer, for an unknown cause. So the zero of these shifts is unsure by about that much, and those from the blank were mostly more negative than the measured ones.", "threshold_shift_of_all_cells_V": {"mean": -0.266, "standard_error": 0.08, "cells": 127, "mean_from_the_stack_with_no_layer": -0.051}, "r2SCAN": {"vacuum_step_hafnia_less_silica_eV": -0.857, "slab_gap_eV": 3.963, "highest_filled_state_shares": {"Si": 0.0, "O": 0.9, "Hf": 0.08, "Gd": 0.02}, "lowest_empty_state_shares": {"Si": 0.0, "O": 0.14, "Hf": 0.75, "Gd": 0.11}, "threshold_shift_V": -1.307, "largest_force_left_eV_per_angstrom": 0.111, "dopants": {"Gd": {"effective_coordination_number": 5.02, "oxygen_bond_angstrom": 2.294, "share_of_its_oxygens_on_Si": 0.47, "share_of_its_oxygens_on_Hf": 0.71}}, "Si_O_Si_bridges": 42, "oxygens_on_one_Si": 12, "O_O_bonds": 0}, "structure_from_the_learned_potentials": {"cell_angstrom": [10.5, 10.5, 28.0], "elements": "Si Si O O Si O Si O O O O O Si O O O Si O O O O Si O O Si O O O O O Si O O O O O O Si O O Si O O O Si O O O O O O Si O Si O O O Si O Si Si O Si Si Si Si Si O Si O Si O O O O Hf O Hf O O Hf O O Hf Hf Hf O Hf Hf O Hf O O O O O O O O Hf Hf O O O Hf Hf O Hf O O O O O Hf O O Hf Hf O O O Hf O O O O O Hf O O O Hf Hf O O O O Hf Hf Hf O O O O Gd O Gd Gd O O O O Gd O", "tags": "1110110010101001010011110011100110001110111001110010000001111010000001102221222211111211211112222121222122122211211222111121112111222122112121211111111111", "positions_angstrom": [[8.757, 8.014, 11.343], [7.796, 4.536, 15.372], [9.625, 7.605, 10.035], [8.092, 8.083, 7.826], [0.086, 2.33, 9.046], [7.993, 9.337, 14.259], [3.524, 4.917, 7.851], [3.116, 3.634, 6.907], [2.063, 10.159, 10.508], [4.098, 6.416, 5.36], [4.179, 3.318, 11.573], [0.769, 2.7, 5.93], [1.901, 10.244, 12.131], [2.774, 8.664, 6.33], [2.64, 6.227, 7.492], [7.508, 1.334, 9.832], [5.498, 5.743, 5.992], [10.008, 0.869, 9.521], [1.29, 6.825, 5.404], [4.812, 10.078, 5.924], [4.405, 8.842, 10.569], [4.803, 3.737, 10.131], [10.424, 3.677, 12.9], [4.266, 0.806, 11.063], [6.309, 0.128, 6.118], [5.06, 5.32, 7.498], [5.673, 9.339, 12.918], [4.493, 7.003, 12.496], [3.572, 4.501, 9.4], [6.863, 2.955, 7.561], [2.055, 2.389, 6.887], [5.262, 2.421, 9.296], [3.026, 9.268, 12.78], [10.346, 6.828, 7.745], [1.585, 2.335, 8.445], [8.13, 5.674, 8.839], [7.253, 5.062, 16.829], [8.769, 0.656, 10.591], [4.412, 2.126, 13.79], [6.619, 6.899, 5.936], [9.584, 3.281, 11.598], [0.095, 3.29, 10.334], [7.486, 6.89, 11.186], [3.594, 10.123, 8.359], [2.75, 7.057, 6.099], [8.441, 4.41, 11.271], [6.044, 4.776, 10.402], [8.457, 9.635, 11.095], [6.418, 1.572, 5.358], [9.166, 7.465, 5.504], [9.038, 1.74, 11.8], [3.431, 10.082, 6.752], [10.021, 4.987, 5.993], [7.791, 7.989, 6.218], [2.642, 0.963, 6.388], [6.151, 4.342, 5.384], [6.517, 0.387, 7.703], [4.417, 8.562, 12.204], [9.54, 7.671, 12.688], [3.624, 10.148, 10.008], [3.893, 1.871, 12.274], [9.66, 3.036, 7.914], [7.528, 5.426, 10.374], [9.029, 7.041, 8.665], [10.364, 6.546, 6.134], [6.956, 3.012, 5.928], [6.589, 1.735, 8.588], [8.534, 3.008, 5.531], [9.867, 3.431, 6.339], [1.443, 2.022, 16.735], [6.382, 9.243, 14.397], [7.341, 9.453, 5.665], [5.9, 7.356, 22.635], [8.292, 9.105, 20.628], [3.092, 0.355, 22.583], [5.155, 3.035, 15.475], [5.571, 2.106, 20.824], [9.709, 0.352, 21.113], [5.899, 0.356, 22.636], [3.043, 9.107, 20.626], [9.937, 9.139, 14.234], [9.592, 9.041, 16.934], [6.794, 3.606, 14.488], [0.145, 3.67, 16.999], [0.75, 7.43, 17.043], [7.044, 9.105, 22.213], [1.515, 3.922, 18.509], [0.338, 0.293, 17.247], [4.458, 7.356, 21.109], [2.513, 6.351, 16.789], [2.948, 9.108, 18.531], [1.142, 4.15, 15.274], [4.239, 7.137, 18.946], [5.571, 5.605, 20.823], [3.042, 2.107, 20.626], [0.65, 0.352, 22.639], [3.042, 5.609, 20.626], [5.945, 7.748, 14.974], [8.34, 3.857, 22.587], [8.408, 5.762, 18.404], [1.795, 5.603, 22.214], [5.899, 3.857, 22.637], [0.32, 9.104, 20.826], [7.112, 7.411, 18.065], [7.045, 5.605, 22.214], [1.795, 2.103, 22.214], [4.05, 3.92, 18.928], [7.044, 2.105, 22.214], [0.65, 3.854, 22.642], [3.09, 3.855, 22.582], [7.014, 0.065, 18.369], [6.535, 2.28, 17.088], [8.292, 2.107, 20.629], [5.381, 0.385, 17.228], [0.142, 0.341, 15.136], [3.092, 7.356, 22.585], [9.708, 7.353, 21.114], [4.459, 3.857, 21.109], [4.486, 9.05, 17.199], [9.048, 3.822, 18.825], [10.034, 5.717, 17.15], [2.755, 5.6, 18.616], [0.32, 5.604, 20.827], [4.019, 1.893, 16.771], [1.704, 9.218, 16.908], [9.51, 7.375, 19.031], [0.319, 2.104, 20.829], [8.059, 1.929, 18.417], [4.235, 0.452, 18.986], [1.75, 0.422, 18.736], [0.652, 7.353, 22.638], [1.796, 9.102, 22.213], [9.708, 3.853, 21.114], [8.016, 5.82, 14.374], [8.341, 7.356, 22.588], [8.341, 0.354, 22.586], [9.476, 1.927, 17.09], [8.318, 8.996, 18.499], [4.459, 0.357, 21.111], [2.832, 2.193, 18.432], [5.57, 9.106, 20.823], [9.475, 0.294, 18.973], [8.292, 5.608, 20.629], [0.344, 7.512, 14.995], [5.234, 6.956, 16.916], [9.23, 3.85, 15.426], [0.973, 2.192, 14.334], [10.23, 5.552, 14.163], [4.795, 4.981, 15.442], [2.302, 1.363, 12.576], [5.915, 10.45, 15.356], [1.661, 7.438, 18.894], [5.838, 5.922, 13.674], [0.438, 10.017, 12.668]]}, "structure_after_r2SCAN": {"cell_angstrom": [10.5, 10.5, 28.0], "elements": "Si Si O O Si O Si O O O O O Si O O O Si O O O O Si O O Si O O O O O Si O O O O O O Si O O Si O O O Si O O O O O O Si O Si O O O Si O Si Si O Si Si Si Si Si O Si O Si O O O O Hf O Hf O O Hf O O Hf Hf Hf O Hf Hf O Hf O O O O O O O O Hf Hf O O O Hf Hf O Hf O O O O O Hf O O Hf Hf O O O Hf O O O O O Hf O O O Hf Hf O O O O Hf Hf Hf O O O O Gd O Gd Gd O O O O Gd O", "tags": "1110110010101001010011110011100110001110111001110010000001111010000001102221222211111211211112222121222122122211211222111121112111222122112121211111111111", "positions_angstrom": [[8.67, 8.011, 11.305], [7.532, 4.374, 15.219], [9.597, 7.627, 10.03], [8.092, 8.083, 7.826], [0.083, 2.314, 9.039], [7.752, 9.188, 14.186], [3.524, 4.917, 7.851], [3.116, 3.634, 6.907], [1.944, 10.12, 10.448], [4.098, 6.416, 5.36], [4.142, 3.249, 11.567], [0.769, 2.7, 5.93], [1.741, 10.192, 12.07], [2.774, 8.664, 6.33], [2.64, 6.227, 7.492], [7.511, 1.362, 9.827], [5.498, 5.743, 5.992], [9.991, 0.855, 9.506], [1.29, 6.825, 5.404], [4.812, 10.078, 5.924], [4.233, 8.74, 10.511], [4.772, 3.694, 10.132], [10.399, 3.668, 12.864], [4.171, 0.743, 11.034], [6.309, 0.128, 6.118], [5.06, 5.32, 7.498], [5.478, 9.147, 12.827], [4.173, 6.852, 12.396], [3.559, 4.482, 9.396], [6.863, 2.955, 7.561], [2.055, 2.389, 6.887], [5.242, 2.393, 9.282], [2.84, 9.182, 12.715], [10.346, 6.828, 7.745], [1.585, 2.335, 8.445], [8.13, 5.674, 8.839], [6.951, 4.88, 16.671], [8.754, 0.649, 10.583], [4.197, 2.02, 13.782], [6.619, 6.899, 5.936], [9.563, 3.28, 11.567], [0.088, 3.278, 10.319], [7.411, 6.892, 11.113], [3.594, 10.123, 8.359], [2.75, 7.057, 6.099], [8.42, 4.401, 11.238], [6.014, 4.734, 10.417], [8.387, 9.637, 11.067], [6.418, 1.572, 5.358], [9.166, 7.465, 5.504], [9.027, 1.736, 11.79], [3.431, 10.082, 6.752], [10.021, 4.987, 5.993], [7.791, 7.989, 6.218], [2.642, 0.963, 6.388], [6.151, 4.342, 5.384], [6.517, 0.387, 7.703], [4.192, 8.418, 12.128], [9.428, 7.633, 12.651], [3.519, 10.095, 9.991], [3.76, 1.8, 12.238], [9.66, 3.036, 7.914], [7.492, 5.412, 10.354], [9.029, 7.041, 8.665], [10.364, 6.546, 6.134], [6.956, 3.012, 5.928], [6.589, 1.735, 8.588], [8.534, 3.008, 5.531], [9.867, 3.431, 6.339], [1.045, 1.889, 16.711], [6.148, 9.07, 14.321], [7.341, 9.453, 5.665], [5.457, 7.224, 22.508], [7.849, 8.972, 20.501], [2.649, 0.223, 22.455], [4.858, 2.961, 15.475], [5.128, 1.973, 20.697], [9.266, 0.219, 20.986], [5.456, 0.224, 22.508], [2.599, 8.974, 20.498], [9.7, 9.062, 14.18], [9.183, 8.93, 16.883], [6.446, 3.499, 14.383], [-0.255, 3.526, 16.945], [0.258, 7.348, 17.075], [6.6, 8.972, 22.085], [1.109, 3.803, 18.436], [-0.071, 0.176, 17.208], [4.015, 7.223, 20.981], [2.097, 6.285, 16.729], [2.546, 8.968, 18.429], [0.862, 4.027, 15.324], [3.809, 7.051, 18.854], [5.128, 5.472, 20.696], [2.599, 1.974, 20.499], [0.207, 0.22, 22.511], [2.599, 5.476, 20.499], [5.682, 7.58, 14.876], [7.897, 3.724, 22.46], [8.0, 5.626, 18.264], [1.352, 5.47, 22.086], [5.456, 3.724, 22.51], [-0.123, 8.972, 20.698], [6.705, 7.252, 17.955], [6.602, 5.472, 22.086], [1.352, 1.971, 22.086], [3.648, 3.792, 18.799], [6.601, 1.972, 22.086], [0.207, 3.721, 22.514], [2.647, 3.723, 22.454], [6.601, -0.07, 18.21], [6.132, 2.165, 17.008], [7.848, 1.974, 20.502], [4.964, 0.242, 17.089], [-0.187, 0.243, 15.114], [2.648, 7.223, 22.457], [9.264, 7.221, 20.986], [4.016, 3.724, 20.982], [4.039, 8.942, 17.053], [8.633, 3.695, 18.716], [9.622, 5.579, 17.001], [2.332, 5.467, 18.505], [-0.124, 5.471, 20.699], [3.622, 1.758, 16.637], [1.262, 9.093, 16.895], [9.106, 7.241, 18.886], [-0.124, 1.971, 20.701], [7.651, 1.786, 18.325], [3.833, 0.321, 18.857], [1.344, 0.309, 18.676], [0.208, 7.221, 22.511], [1.353, 8.97, 22.085], [9.264, 3.72, 20.987], [7.778, 5.659, 14.236], [7.898, 7.223, 22.461], [7.898, 0.222, 22.459], [9.071, 1.795, 17.026], [7.864, 8.858, 18.396], [4.016, 0.224, 20.983], [2.436, 2.054, 18.324], [5.127, 8.974, 20.695], [9.031, 0.158, 18.882], [7.848, 5.475, 20.501], [0.044, 7.478, 15.019], [4.77, 6.828, 16.78], [8.943, 3.64, 15.28], [0.765, 2.071, 14.307], [10.044, 5.486, 14.174], [4.426, 4.879, 15.36], [2.159, 1.304, 12.487], [5.637, 10.256, 15.29], [1.239, 7.287, 18.846], [5.547, 5.739, 13.564], [0.289, 10.0, 12.661]]}, "run_times": ["melt and quench of 2 cells with the learned potential PET-MAD, 64 runs (154 atoms): 1,945 to 4,539 s each on 4 vCPUs (AMD EPYC, Intel Xeon).", "r²SCAN relaxation in VASP, 128 runs (154 atoms): 628 to 22,147 s each on 16 vCPUs (AMD EPYC, Intel Xeon).", "HSE06 single point in VASP, 4 runs (154 atoms): 990 to 1,889 s each on 16 vCPUs (AMD EPYC)."]}